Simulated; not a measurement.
{"formula": "KHg2(SO3)Cl3", "space_group": "Cmc2_1", "property": "second-order optical susceptibility", "method": {"name": "r²SCAN perturbation theory to third order, for the electrons at low frequency with the ions held, on the structure from r²SCAN+rVV10", "program": "The DFT code, with our own scripts for the figures over directions", "known_error": "In our tests on 17 crystals with gaps over 1.5 eV in r²SCAN, a main entry was typically 15% from the one measured with infrared light and at worst 3 times it, in NaNO₂, and small entries were far rougher."}, "notes": ["The response has local fields but no excitons, and keeps r²SCAN's own gap, which is about 3.1 eV on its k-mesh, though a mesh can miss the band edges.", "d is half of χ⁽²⁾, in Voigt's notation with x, y and z along a, b and c. Symmetry, and Kleinman's at low frequency, gives the entries that aren't listed, and all change sign in the inverted crystal.", "A powder's d is Kurtz and Perry's root mean square over orientations, which ignores phase matching. The largest d is a size, without its sign.", "Miller's ratio is the powder's d over the cube of the mean linear susceptibility.", "The tests that give the known error had no compound of Hg.", "The values leave out spin–orbit coupling.", "The remaining notes are on the crystal's structure and ground state.", "The gap in r²SCAN+rVV10 is typically 20 to 30% too narrow, by our tests."], "caution": "Some of these results are doubtful; see the notes after them.", "structure": {"cell": {"a": 5.812, "b": 21.421, "c": 6.776}, "sites": [["K", "4a", 0, 0.2359, 0], ["Hg", "4a", 0, 0.06, 0.4668], ["Hg", "4a", 0, 0.4001, 0.3641], ["S", "4a", 0, 0.1682, 0.5502], ["Cl", "4a", 0, 0.0522, 0.9426], ["Cl", "4a", 0, 0.3448, 0.6578], ["Cl", "4a", 0, 0.4645, 0.0849], ["O", "4a", 0, 0.2073, 0.3743], ["O", "8b", 0.2092, 0.1775, 0.671]], "relaxed_in": "r²SCAN+rVV10", "starting_structure": "a calculated one from the Materials Project"}, "values": {"powder_d_pm_per_V": 1.72, "largest_d_with_pump_and_harmonic_polarised_alike_pm_per_V": 3.51, "light_polarised_for_that_d": "along c", "d_pm_per_V": {"d33": -3.51, "d31": 1.85, "d32": 0.83}, "refractive_indices_for_light_polarised": {"along a": 1.763, "along b": 1.866, "along c": 1.803}, "miller_ratio_pm_per_V": 0.145}, "ground_state": {"method": "r²SCAN+rVV10", "program": "dft", "energy_above_hull_meV_per_atom": 55, "magnetic_order": "none"}, "notes_on_the_results": {"notes": ["A polar vibration, at 13 cm⁻¹, is too near zero to tell whether the crystal would distort."]}, "run_times": {"this_property": ["r²SCAN DFPT Raman tensors and χ⁽²⁾ with their ground state (20 atoms, 3×3×3 k-mesh, 48-point k-mesh for the density and further k-points of its own for the field's response): 6.5 min on 16 vCPUs (Intel Xeon)."]}}